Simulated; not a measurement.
{"formula": "MgVP2O7", "space_group": "P-1", "property": "orbital make-up of the electronic states", "method": {"name": "r²SCAN+U (U = 1 eV on V), with Löwdin's projections of the states", "program": "our DFT code", "known_error": "In our tests on eleven compounds of Cr to Ni, VASP's U, which acts on other orbitals than our DFT code's, gave the d states 1 to 9 points more of the valence edge, in one made the lowest empty state another band's, and moved the d states' centre up by up to 0.4 eV and the anion's p down by up to 0.6 in the five where those were compared, while another choice of orbitals often changes a share by 10 to 60% of itself."}, "notes": ["Our DFT code projects the states on free atoms' orbitals, made orthogonal by Löwdin's method, and our own script averages over energy, so counts and shares are approximate.", "A shell's centre is the mean energy of the middle 80% of its filled states, over all its element's atoms, and its marks are the means around their 10% and 90% points. Its count includes its share of the bonds, so a formally empty shell has one too.", "What a shell has below the lowest energy that is counted, as in the 2s bands of N, O and F, is left out, so its count can be short.", "Energies are from the valence-band top, and states are counted down to −12 eV. A shell may have gaps between its marks, so its centre is a mean and needn't be a level. Weight in a distant band can pull a mark far out, and the centre too.", "The U lowers the filled states of the shell that it acts on and raises the empty ones, so these figures depend on its size.", "The shares of the highest filled and the lowest empty state are means over any states that are degenerate with them. Those within 0.3 eV can differ, since a flatter band nearby can outweigh that state.", "The rest of the states lies in shells that aren't named, such as most elements' outer s, or in no orbital, as between the atoms. At the lowest empty state it is so large that the named shells are a poor description. Most metals' empty p shells aren't projected on, so their neighbours' counts and shares take in part of that weight.", "The remaining notes are on the crystal's structure and ground state.", "In our tests on oxides, the gap in r²SCAN with a U missed measured ones by 0.5 eV on average, and was about as often too wide as too narrow.", "r²SCAN+U can choose the wrong magnetic order, or give one to a crystal that really has none."], "caution": "The crystal's structure or ground state is in some doubt; see the notes after the results.", "values": {"filled_shells": {"V 3d": {"electrons_per_atom": 3.4, "centre_eV": -0.69, "lower_mark_eV": -5.8, "upper_mark_eV": 0.0}, "P 3p": {"electrons_per_atom": 0.9, "centre_eV": -7.95, "lower_mark_eV": -9.5, "upper_mark_eV": -5.3}, "O 2p": {"electrons_per_atom": 4.9, "centre_eV": -5.7, "lower_mark_eV": -8.9, "upper_mark_eV": -3.5}}, "shares_within_0.3_eV_of_the_valence_band_top_percent": {"V 3d": 90, "O 2p": 7, "P 3p": 1, "the rest": 2}, "shares_within_0.3_eV_of_the_conduction_band_bottom_percent": {"V 3d": 68, "O 2p": 5, "P 3p": 4, "the rest": 24}, "shares_of_the_highest_filled_state_percent": {"V 3d": 89, "O 2p": 9, "the rest": 1}, "shares_of_the_lowest_empty_state_percent": {"V 3d": 15, "P 3p": 2, "O 2p": 1, "the rest": 82}}, "structure": {"cell": {"a": 5.315, "b": 6.507, "c": 7.395, "alpha": 80.3, "beta": 84.06, "gamma": 72.8}, "sites": [["Mg", "2i", 0.1858, 0.3473, 0.3465], ["V", "2i", 0.1888, 0.8404, 0.8396], ["P", "2i", 0.28, 0.3152, 0.9084], ["P", "2i", 0.2808, 0.8129, 0.4033], ["O", "2i", 0.1176, 0.652, 0.427], ["O", "2i", 0.1222, 0.5408, 0.8247], ["O", "2i", 0.1219, 0.151, 0.929], ["O", "2i", 0.1287, 0.0472, 0.3371], ["O", "2i", 0.409, 0.3122, 0.0835], ["O", "2i", 0.4341, 0.7919, 0.5721], ["O", "2i", 0.4852, 0.7536, 0.237]], "relaxed_in": "r²SCAN+U (U = 1 eV on V)", "starting_structure": "a calculated one from the Alexandria database"}, "ground_state": {"method": "r²SCAN+U", "program": "our DFT code", "energy_above_hull_meV_per_atom": 18, "magnetic_order": "antiferromagnetic"}, "notes_on_the_results": {"notes": ["The remaining notes are on the crystal's structure and ground state.", "Another structure of this formula, one from the Materials Project in space group P2_1/c, lies 9 meV per atom below the crystal."]}, "run_times": {"this_property": ["Our DFT code, r²SCAN+U single point with density of states (22 atoms, 80 k-points, 792-point k-mesh for the density of states, spin-polarised): 5.5 min on 16 vCPUs (Intel Xeon)."]}}